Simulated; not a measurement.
{"formula": "LaMg9Ag3", "space_group": "C2/m", "property": "relaxed structure and formation energy", "method": {"name": "r²SCAN", "program": "dft", "known_error": "On alloys and other crystals with few anions or none in our tests, it missed measured formation enthalpies by 0.05 eV per atom and volumes by 1.5% on average. Its competing phases and elements may have used any of our builds. Put on one zero, their energies agreed within 0.13 meV per atom in nine of ten, but about one magnetic run in fifty ended in another state."}, "notes": ["A learned potential took the relaxation's first steps, and DFT finished it. No distortion of lower symmetry was looked for, except any that an order of spins or orbitals brings, so the crystal may be unstable against one.", "The hull is built from a list of measured and predicted phases of these elements, in the same method. Most of those were relaxed by a learned potential and then loosely by DFT, which in a few left the potential's cell as it was.", "In our tests the cohesive energies of 22 transition metals missed by 0.4 eV per atom on average, and a compound carries its elements' errors in proportion.", "The states at the Fermi level are averaged over about 0.1 eV.", "A label such as Mg1 counts that element's sites, in the structure's order.", "The formation energy is relative to double hcp La, hcp Mg and fcc Ag.", "Our list of phases has no other structure of this formula, so none was compared."], "values": {"formation_energy_eV_per_atom": -0.168, "energy_above_hull_meV_per_atom": 0, "cohesive_energy_eV_per_atom": 2.32, "band_gap_eV": 0.0, "states_at_fermi_level_per_eV_per_atom": 0.47, "unenhanced_sommerfeld_coefficient_mJ_per_K2_per_mol_of_atoms": 1.1, "density_g_per_cm3": 3.99, "volume_Å3_per_atom": 21.81, "magnetic_order": "none", "dimensions_of_bonding": 3, "is_polar": false, "nearest_neighbours_Å": {"Ag–Ag": 2.8, "Mg–Ag": 2.8, "La–Mg": 3.51}, "neighbours": {"La": "14 Mg at 3.51 to 3.73 Å and 6 Ag (2 at 3.85 and 4 at 3.86 Å)", "Mg1": "2 Ag at 2.80 Å, 8 Mg (4 at 3.00 and 4 at 3.08 Å) and 2 La at 3.73 Å [icosahedron]", "Mg2": "3 Ag (1 at 2.85, 1 at 2.87 and 1 at 2.88 Å), 7 Mg at 3.00 to 3.29 Å and 2 La at 3.55 and 3.56 Å [distorted icosahedron]", "Mg3": "3 Ag (1 at 2.94, 1 at 3.00 and 1 at 3.17 Å), 9 Mg at 3.05 to 3.48 Å and 1 La at 3.51 Å", "Ag1": "10 Mg (2 at 2.80, 4 at 2.85 and 4 at 3.17 Å) and 2 La at 3.85 Å [icosahedron]", "Ag2": "2 Ag at 2.80 Å, 8 Mg at 2.87 to 3.00 Å and 2 La at 3.86 Å [icosahedron]"}, "lowest_mixture_of_other_formulas": [{"formula": "LaMg9Ag2", "space_group": "I4_1/amd", "share_of_atoms": 0.516, "formation_energy_eV_per_atom": -0.148, "structure_is_from": "Alexandria"}, {"formula": "LaMg8Ag4", "space_group": "I4/mmm", "share_of_atoms": 0.441, "formation_energy_eV_per_atom": -0.188, "structure_is_from": "Alexandria"}, {"formula": "Mg26Ag7", "space_group": "Fm-3", "share_of_atoms": 0.043, "formation_energy_eV_per_atom": -0.117, "structure_is_from": "the Materials Project"}], "energy_above_that_mixture_meV_per_atom": -5}, "structure": {"cell": {"a": 5.605, "b": 14.373, "c": 7.463, "beta": 109.37}, "sites": [["La", "2a", 0, 0, 0], ["Mg", "2c", 0, 0, 0.5], ["Mg", "8j", 0.0955, 0.3896, 0.214], ["Mg", "8j", 0.1621, 0.1781, 0.3411], ["Ag", "2d", 0, 0.5, 0.5], ["Ag", "4e", 0.25, 0.25, 0]], "relaxed_in": "r²SCAN", "before_relaxation": {"source": "a calculated one from the Alexandria database", "space_group": "C2/m", "cell": {"a": 5.631, "b": 14.299, "c": 7.653, "beta": 111.02}, "sites": [["La", "2a", 0, 0, 0], ["Mg", "2c", 0, 0, 0.5], ["Mg", "8j", 0.0989, 0.3902, 0.2113], ["Mg", "8j", 0.1718, 0.177, 0.3407], ["Ag", "2d", 0, 0.5, 0.5], ["Ag", "4e", 0.25, 0.25, 0]]}}, "notes_on_the_results": {"notes": ["The relaxed crystal is itself among the listed phases, one from Alexandria.", "No lower state came from starting with parallel or opposed spins."]}, "run_times": {"relaxation_and_ground_state": ["The learned potential PET-MAD, first guess at the structure, which DFT may not use (13 atoms): 19 s on 4 vCPUs (AMD EPYC).", "r²SCAN single point, 2 runs (13 atoms): 17 s (120 k-points, light settings) and 29 s (36 k-points, spin-polarised) on 4 vCPUs (AMD EPYC).", "r²SCAN single point, 10 runs: from 8 s (13 atoms, 160 k-points, light settings) to 45 s (26 atoms, 80 k-points, spin-polarised, light settings) on 16 vCPUs (AMD EPYC), summing to 3.3 min.", "r²SCAN relaxation, 2 runs (13 atoms): 20 s (375 k-points, 4 steps) and 21 s (160 k-points, 6 steps) on 16 vCPUs (AMD EPYC).", "r²SCAN single point with band energies (13 atoms, 192 k-points, bands at 243 k-points): 17 s on 16 vCPUs (AMD EPYC).", "Together these used 73 vCPU-minutes."]}}